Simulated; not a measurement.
{"formula": "Mg2In", "space_group": "Immm", "property": "plasma frequency and Fermi velocity", "method": {"name": "r²SCAN", "program": "The DFT code and BoltzTraP2 26.3.1", "known_error": "In our tests on 28 metals, its plasma frequencies missed the measured ones by 13% in the median and were mostly too high, most of all in the magnets Fe and FeSn, at 1.7 and 2.6 times the measured."}, "notes": ["BoltzTraP2 interpolated the bands from 454 irreducible k-points. The sums over the Fermi surface are at 300 K, without spin–orbit coupling. The plasma frequency is Drude's, unscreened. All electrons are taken to have one mean free path λ, which isn't calculated. Correlations that make electrons heavier are left out."], "values": {"plasma_frequency_eV": 7.66, "rms_fermi_velocity_1e5_m_per_s": 12.8, "resistivity_times_mean_free_path_1e-16_ohm_m2": 11.5, "lowest_plasma_frequency_eV": 7.54, "highest_plasma_frequency_eV": 7.77, "resistivity_times_mean_free_path_along_best_axis_1e-16_ohm_m2": 11.1, "resistivity_times_mean_free_path_along_worst_axis_1e-16_ohm_m2": 11.9}, "structure": {"cell": {"a": 3.253, "b": 4.452, "c": 9.351}, "sites": [["Mg", "4i", 0, 0, 0.335], ["In", "2a", 0, 0, 0]], "relaxed_in": "r²SCAN", "starting_structure": "a calculated one from the Alexandria database"}, "ground_state": {"method": "r²SCAN", "program": "dft", "energy_above_hull_meV_per_atom": 21, "magnetic_order": "none"}, "notes_on_the_results": {"notes": ["The plasma frequency is 7.77 eV along a, 7.67 along b and 7.54 along c, with a root mean square of 7.66. On their own k-mesh, these sums have 0.31 states per eV and atom at the Fermi level.", "The resistivity times λ is 11.1 × 10⁻¹⁶ Ω m² along b, 11.5 along a and 11.9 along c, with a harmonic mean of 11.5.", "The remaining notes are on the crystal's structure and ground state.", "The crystal's relaxation began in space group C2/m with 3 atoms in the primitive cell, and ended within 0.03 Å of the higher symmetry of space group Immm.", "The crystal lies 21 meV per atom above another structure of this formula, one from the Materials Project in space group P-62m."]}, "run_times": {"this_property": ["r²SCAN single point with band energies, 3 runs (3 atoms, 648 k-points): from 8 s (bands at 192 k-points) to 12 s (bands at 320 k-points) on 4 vCPUs (AMD EPYC), summing to 30 s.", "BoltzTraP2, band interpolation and Boltzmann transport, 2 runs (3 atoms, 4 bands): 10 s (454 irreducible k-points) and 12 s (192 irreducible k-points) on 4 vCPUs (AMD EPYC).", "Together these used 3.5 vCPU-minutes."]}}